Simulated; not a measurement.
{"formula": "CaCo4Si6", "space_group": "I-42m", "property": "relaxed structure and formation energy", "method": {"name": "r²SCAN", "program": "dft", "known_error": "On alloys and other crystals with few anions or none in our tests, it missed measured formation enthalpies by 0.05 eV per atom and volumes by 1.5% on average. Its competing phases and elements may have used any of our builds. Put on one zero, their energies agreed within 0.13 meV per atom in nine of ten, but about one magnetic run in fifty ended in another state."}, "notes": ["A learned potential took the relaxation's first steps, and DFT finished it. No distortion of lower symmetry was looked for, except any that an order of spins or orbitals brings, so the crystal may be unstable against one.", "The hull is built from a list of measured and predicted phases of these elements, in the same method. Most of those were relaxed by a learned potential and then loosely by DFT, which in a few left the potential's cell as it was.", "In our tests the cohesive energies of 22 transition metals missed by 0.4 eV per atom on average, and a compound carries its elements' errors in proportion.", "The states at the Fermi level are averaged over about 0.1 eV.", "A label such as Si1 counts that element's sites, in the structure's order.", "The formation energy is relative to fcc Ca, ferromagnetic fcc Co (lower in r²SCAN than its usual form) and diamond Si.", "Our list of phases has no other structure of this formula, so none was compared.", "r²SCAN puts the magnetic metals Cr, Fe and Co too low in energy beside many of their compounds, so one that has been made can seem unstable, most of all where that element is among its competing phases. In our tests, the formation energies of CoSb, Co₂P, Zr₂Co, HfCo₂, FeGe, FeSi and Cr₃Si lay about 0.1 to 0.2 eV per atom above measured ones, but those of Pt's alloys with Cr or Fe (CrPt₃, FePt, FePt₃ and Fe₃Pt) lay about as far below."], "values": {"formation_energy_eV_per_atom": -0.39, "energy_above_hull_meV_per_atom": 92, "cohesive_energy_eV_per_atom": 4.84, "band_gap_eV": 0.0, "states_at_fermi_level_per_eV_per_atom": 0.3, "unenhanced_sommerfeld_coefficient_mJ_per_K2_per_mol_of_atoms": 0.7, "density_g_per_cm3": 4.95, "volume_Å3_per_atom": 13.56, "magnetic_order": "none", "dimensions_of_bonding": 3, "is_polar": false, "nearest_neighbours_Å": {"Co–Si": 2.19, "Ca–Co": 2.9}, "neighbours": {"Ca": "4 Co at 2.90 Å and 12 Si (4 at 2.95, 4 at 3.01 and 4 at 3.15 Å)", "Co": "6 Si at 2.19 to 2.35 Å, 2 Co at 2.51 Å and 1 Ca at 2.90 Å", "Si1": "4 Co at 2.35 Å, 4 Si at 2.73 Å and 2 Ca at 3.01 Å", "Si2": "4 Co (1 at 2.19, 2 at 2.29 and 1 at 2.33 Å), 3 Si (2 at 2.73 and 1 at 3.09 Å) and 2 Ca at 2.95 and 3.15 Å"}, "lowest_mixture_of_other_formulas": [{"formula": "CoSi", "space_group": "P2_13", "share_of_atoms": 0.545, "formation_energy_eV_per_atom": -0.479, "structure_is_from": "the Materials Project"}, {"formula": "CoSi2", "space_group": "Fm-3m", "share_of_atoms": 0.273, "formation_energy_eV_per_atom": -0.401, "structure_is_from": "the Materials Project"}, {"formula": "CaSi", "space_group": "Cmcm", "share_of_atoms": 0.182, "formation_energy_eV_per_atom": -0.609, "structure_is_from": "the Materials Project"}], "energy_above_that_mixture_meV_per_atom": 92}, "structure": {"cell": {"a": 6.018, "c": 8.237}, "sites": [["Ca", "2a", 0, 0, 0], ["Co", "8i", 0.1705, 0.1705, 0.4122], ["Si", "4c", 0, 0.5, 0], ["Si", "8i", 0.1814, 0.1814, 0.6948]], "relaxed_in": "r²SCAN", "before_relaxation": {"source": "a calculated one from the Open Quantum Materials Database", "space_group": "I-42m", "cell": {"a": 6.046, "c": 8.272}, "sites": [["Ca", "2a", 0, 0, 0], ["Co", "8i", 0.171, 0.171, 0.4126], ["Si", "4c", 0, 0.5, 0], ["Si", "8i", 0.1813, 0.1813, 0.6956]]}}, "notes_on_the_results": {"notes": ["No lower state came from starting with parallel or opposed spins."]}, "run_times": {"relaxation_and_ground_state": ["The learned potential PET-OMat, first guess at the structure, which DFT may not use (11 atoms): 10 s on 4 vCPUs (AMD EPYC).", "r²SCAN single point, 9 runs: from 9 s (11 atoms, 75 k-points, spin-polarised) to 28 s (22 atoms, 96 k-points, spin-polarised, light settings) on 4 vCPUs (AMD EPYC), summing to 2.4 min.", "r²SCAN single point, 2 runs (spin-polarised, light settings): 9 s (11 atoms, 192 k-points) and 13 s (22 atoms, 96 k-points) on 16 vCPUs (AMD EPYC).", "r²SCAN relaxation (11 atoms, 7×7×7 k-mesh, 5 steps): 8 s on 16 vCPUs (AMD EPYC).", "r²SCAN single point with band energies (11 atoms, 7×7×7 k-mesh, bands at 145 k-points): 12 s on 16 vCPUs (AMD EPYC).", "Together these used 21 vCPU-minutes."]}}